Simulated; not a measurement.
{"formula": "C14H12ClNO3S", "space_group": "P-1", "property": "spin–orbit splittings at the band edges", "method": {"name": "r²SCAN with spin–orbit coupling", "program": "dft", "known_error": "In our tests on 11 semiconductors with no atom heavier than tellurium, r²SCAN's split-off energies were typically 5% under the measured ones (in Carrier and Wei, arXiv:cond-mat/0403409), while its gaps are usually too narrow, and its spin splittings have had only one test against measurement (Sakano et al., arXiv:1205.3005)."}, "notes": ["The bands, and so the gap, were made self-consistent with spin–orbit coupling, with no atom moved.", "The crystal has an inversion, which with time reversal keeps every level twofold, so no band's spins are split.", "Coordinates of k are in the reciprocal axes of the conventional cell.", "The remaining notes are on the crystal's structure and ground state.", "In a crystal of molecules, the gap in r²SCAN+rVV10 was typically 35 to 45% narrower than by G₀W₀ in our tests."], "values": {"r²SCAN_gap_without_the_coupling_eV": 3.73, "r²SCAN_gap_with_the_coupling_eV": 3.73, "valence_top_at": "Γ", "conduction_bottom_at": "near k = (0.5, 0, 0.08)", "valence_spin_splitting_meV": 0, "valence_spin_splitting_coefficient_α_eV_Å": 0, "conduction_spin_splitting_meV": 0, "conduction_spin_splitting_coefficient_α_eV_Å": 0}, "structure": {"cell": {"a": 6.366, "b": 10.245, "c": 10.66, "alpha": 80.34, "beta": 72.52, "gamma": 83.87}, "sites": [["C", "2i", 0.0075, 0.1699, 0.0239], ["C", "2i", -0.0167, 0.5103, 0.7368], ["C", "2i", 0, 0.3898, 0.8344], ["C", "2i", 0.1548, 0.7054, 0.1389], ["C", "2i", 0.1508, 0.8159, 0.0443], ["C", "2i", 0.1579, 0.2664, 0.9989], ["C", "2i", 0.1575, 0.3783, 0.9041], ["C", "2i", 0.1724, 0.8963, 0.599], ["C", "2i", 0.2432, 0.9916, 0.6532], ["C", "2i", 0.2954, 0.7764, 0.5836], ["C", "2i", 0.3142, 0.4842, 0.8847], ["C", "2i", 0.4333, 0.9621, 0.6937], ["C", "2i", 0.4454, 0.1585, 0.3198], ["C", "2i", 0.4867, 0.7482, 0.6231], ["H", "2i", -0.0122, 0.9163, 0.9024], ["H", "2i", 0.0232, 0.9143, 0.5685], ["H", "2i", 0.1518, 0.0866, 0.6645], ["H", "2i", 0.2767, 0.6919, 0.1931], ["H", "2i", 0.2706, 0.8902, 0.0232], ["H", "2i", 0.2766, 0.2572, 0.0551], ["H", "2i", 0.2356, 0.5836, 0.8715], ["H", "2i", 0.2982, 0.4578, 0.6191], ["H", "2i", 0.2993, 0.1808, 0.2865], ["H", "2i", 0.3732, 0.4751, 0.9718], ["H", "2i", 0.4167, 0.3449, 0.3889], ["H", "2i", 0.458, 0.4767, 0.7987], ["O", "2i", 0.0167, 0.7056, 0.4752], ["O", "2i", 0.1765, 0.4112, 0.2483], ["O", "2i", 0.4036, 0.6117, 0.4097], ["N", "2i", 0.1664, 0.5252, 0.6263], ["S", "2i", 0.214, 0.6571, 0.5098], ["Cl", "2i", 0.523, 0.0777, 0.7643]], "relaxed_in": "r²SCAN+rVV10", "starting_structure": "a measured one from the Crystallography Open Database"}, "ground_state": {"method": "r²SCAN+rVV10", "program": "dft", "energy_above_hull_meV_per_atom": 258, "magnetic_order": "none"}, "notes_on_the_results": {"notes": ["Without the coupling, neither edge is a threefold level that lies clear of the other bands, so no split-off energy is given.", "The remaining notes are on the crystal's structure and ground state.", "Its volume ends 7% smaller than in the measured structure from which it began. The calculation leaves out thermal and zero-point expansion."]}, "run_times": {"this_property": ["r²SCAN single point, 2 runs (64 atoms): 7 s (16 k-points) and 36 s (72 k-points) on 16 vCPUs.", "r²SCAN single point with band energies, 2 runs (64 atoms, 16 k-points): 24 s (bands at 39 k-points) and 58 s (bands at 79 k-points) on 16 vCPUs (Intel Xeon).", "r²SCAN+SOC single point with band energies (64 atoms, 16 k-points, with a search for the band edges over many further k-points): 32 s on 16 vCPUs (Intel Xeon).", "Together these used 42 vCPU-minutes."]}}